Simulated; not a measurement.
{"formula": "Ba3Al2N4", "space_group": "Pnna", "property": "effective masses", "method": {"name": "r²SCAN without spin–orbit coupling or phonons, as the bare bands' conductivity masses, averaged over each edge's carriers at 300 K", "program": "The DFT code and BoltzTraP2 26.3.1", "known_error": "In our tests against HSE06 with spin–orbit coupling, r²SCAN's mean masses were 8% off for the electrons of 12 semiconductors and 13% off for the holes of nine, which were mostly too light."}, "notes": ["A carrier's mass is the harmonic mean over directions.", "The distance to the next band is the least at one k-point, among the states within 0.1 eV of the edge.", "Coordinates of k are in the reciprocal axes of the conventional cell.", "The remaining notes are on the crystal's structure and ground state.", "The gap in r²SCAN is typically 20 to 30% too narrow, by our tests."], "values": {"electron_mass_mₑ": 0.6, "electron_masses_by_direction_mₑ": {"along b": 0.39, "along c": 0.78, "along a": 0.91}, "electron_density_of_states_mass_mₑ": 0.61, "effective_density_of_conduction_states_at_300_K_per_cm3": 1.2e+19, "conduction_bottom_at": "Γ", "distance_to_the_next_conduction_band_eV": 0.39, "hole_mass_mₑ": 1.8, "hole_masses_by_direction_mₑ": {"along c": 1.1, "along a": 1.6, "along b": 7.2}, "hole_density_of_states_mass_mₑ": 4.3, "effective_density_of_valence_states_at_300_K_per_cm3": 2.3e+20, "valence_top_at": "near k = (0, 0, 0.33)", "distance_to_the_next_valence_band_eV": 0.0}, "structure": {"cell": {"a": 6.208, "b": 10.192, "c": 10.07}, "sites": [["Ba", "4c", 0.25, 0, 0.0925], ["Ba", "8e", 0.1174, 0.156, 0.4144], ["Al", "4c", 0.25, 0, 0.7682], ["Al", "4d", 0.6736, 0.25, 0.25], ["N", "8e", 0.0354, 0.0991, 0.6721], ["N", "8e", 0.1436, 0.6452, 0.633]], "relaxed_in": "r²SCAN", "starting_structure": "a calculated one from the Materials Project"}, "ground_state": {"method": "r²SCAN", "program": "dft", "energy_above_hull_meV_per_atom": 0, "magnetic_order": "none"}, "run_times": {"this_property": ["r²SCAN single point with band energies, 6 runs (36 atoms, 16 k-points): from 16 s (bands at 24 k-points) to 64 s (bands at 122 k-points) on 16 vCPUs (AMD EPYC), summing to 4.3 min.", "r²SCAN single point with band energies (36 atoms, 16 k-points, bands at 1 k-point): 20 s on 4 vCPUs (AMD EPYC).", "BoltzTraP2, band interpolation and Boltzmann transport (36 atoms, 9 bands, 503 irreducible k-points): 12 s on 4 vCPUs (AMD EPYC).", "Together these used 71 vCPU-minutes."]}}